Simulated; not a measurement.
{"formula": "Si3N4", "space_group": "P6_3/m", "property": "point defect", "of": {"defect": "interstitial Mg"}, "method": {"name": "HSE06 supercell at one k-point, with the atoms relaxed from where r²SCAN left them after a search in PBEsol, and corrected for its size, with r²SCAN's changes of energy in a larger supercell of 168 atoms", "program": "VASP 6.6.1, with our DFT code for the band gap and the permittivities, and pydefect 0.10.1 for the correction", "known_error": "This sort of defect wasn't checked systematically, but donors' levels deeper than 0.1 eV were 0.3 eV from measured ones on average, and anion vacancies' 0.5 eV; those tests had no larger supercell and no relaxation in the hybrid. This method failed a later check on impurities of many sorts, though it would have passed without the cases in Ge. It missed 11 of 52 measured levels, and we allowed at most a fifth. With each missed one put at a band edge, it was off by 17% of the gap on average, and a guess of mid-gap by 24%. That leaves out 54 more, which it hadn't settled or hadn't been run for. Of the 33 in hosts other than Ge it missed 2, and was off by 9%, against that guess's 24%."}, "notes": ["Charges from +2 to 0 were calculated, in a supercell of 84 atoms whose images lie 9.6 Å apart. There, at one mean-value k-point, away from Γ, VASP relaxed seven defect structures with PBEsol, and then, with r²SCAN, the best at each charge that the defect held. A relaxation stops, often at its first step in the second functional, once it is predicted to gain under 4 meV more in the first or 8 meV in the second, and that gain is counted. One that runs out of steps may have up to 50 meV left. The size correction (after Kumagai and Oba) uses a static permittivity of 7.7.", "Only its likeliest places were calculated, so a lower one may have been missed. Only the nearest neighbours are listed, so longer bonds may be left out.", "The remaining notes are on the crystal's structure and ground state.", "The gap in r²SCAN is typically 20 to 30% too narrow, by our tests."], "caution": "Some of these results are doubtful; see the notes after them.", "structure": {"cell": {"a": 7.606, "c": 2.906}, "sites": [["Si", "6h", 0.1755, 0.4061, 0.25], ["N", "2c", "1/3", "2/3", 0.25], ["N", "6h", 0.3303, 0.2991, 0.25]], "relaxed_in": "r²SCAN", "starting_structure": "a measured one from the Crystallography Open Database"}, "values": {"host_band_gap_eV": 5.77, "stable_charges": [2, 1, 0], "further_charges_may_be_stable": true, "transition_levels": [{"charges": "+2/+1", "above_valence_band_eV": 4.17, "below_conduction_band_eV": 1.6}, {"charges": "+1/0", "above_valence_band_eV": 4.75, "below_conduction_band_eV": 1.01}], "capture_of_a_carrier": {"charge_before": 1, "captures": "hole", "zero_phonon_line_eV": 4.17, "relaxation_energy_eV": 0.89, "mean_phonon_energy_meV": 74, "huang_rhys_factor": 12.0, "classical_barrier_to_nonradiative_capture_eV": 3.02, "emission_peak_if_radiative_eV": 3.28, "emission_width_at_300_K_eV": 0.64}}, "ground_state": {"method": "r²SCAN", "program": "our DFT code", "energy_above_hull_meV_per_atom": 0, "magnetic_order": "none"}, "notes_on_the_results": {"notes": ["VASP then relaxed the perfect cell and three of the defect's structures in HSE06, on the same lattice. The perfect cell's atoms hardly moved. The valence-band top is the perfect cell's highest level, moved by r²SCAN's step from its k-point to the true top, and the gap of 5.8 eV is HSE06's by our DFT code.", "With r²SCAN, VASP also relaxed the states that are stable or nearly so in a larger supercell, of 168 atoms whose images lie 13.2 Å apart, and corrected them likewise. That changed their energies by +0.05 eV at +2, +0.02 eV at +1 and +0.03 eV at 0. HSE06 wasn't run in that cell, and its energies at those charges are given the same changes.", "As the Fermi level rises through the gap, the defect's charge goes from +2 to +1, then 0. (+2/+1) lies 4.17 eV above the valence-band top and 1.60 eV below the conduction-band bottom. (+1/0) lies 4.75 eV above the valence-band top and 1.01 eV below the conduction-band bottom. No negative state was found to be stable in the gap.", "Counting from the valence-band top, the study from r²SCAN's energies, in the same gap, has (+2/+1) at 4.30 eV; (+1/0) at 4.96 eV.", "At a charge of +2, it has 6 N at 2.38 Å and 6 Si at 2.84 Å. At a charge of +1, with one unpaired electron and 50% of the atoms' spin on one Mg, it has 6 N at 2.50 Å and 6 Si at 2.84 Å. At a charge of 0, it has 6 N at 2.57 to 2.66 Å and 6 Si at 2.81 to 2.85 Å.", "The defect's own relaxation in HSE06 gained 0.01 eV at +2, 0.01 eV at +1 and 0.00 eV at 0.", "At a charge of +1 the defect can capture a hole from the valence-band top, which frees 4.17 eV. The atoms then move, by 1.3 amu^½ Å in mass-weighted distance, and give 0.89 eV to phonons, so the emission peaks at 3.28 eV. Of that relaxation, 0.28 eV is the correction for the cell's size, mostly for the ions' polarisation beyond it. The motion and its forces are only those within the cell. By the forces that set off that motion, the phonons' mean energy is 74 meV, and so the Huang–Rhys factor is 12. That makes the band 0.61 eV wide at half its height in the cold, and 0.64 eV at 300 K. The two states' parabolas cross 3.0 eV up, which is the classical barrier to capture without light. Any error in HSE06's gap passes into these energies. Stiff modes rule the phonons' mean energy, so the Huang–Rhys factor is a lower bound. In our one test, HSE06 put the emission of C in GaN 0.6 eV too low.", "No run was made at a negative charge, since the search stops where PBEsol shows no level of the defect's own for more electrons, so such a state isn't ruled out.", "HSE06 often makes so wide a gap too narrow, by a few tenths of an eV or, in the widest, by over 2 eV, so levels may lie further from one edge or both than is given, and one just inside the true gap may be missed.", "The functionals r²SCAN and HSE06 agree that this defect can turn positive (a donor level), and that it is stable at a charge of +2, +1 and 0. A level counts here however deep it is, and needn't dope the crystal. Further charges may be stable in each. Of the levels that can be compared, (+1/0) differs most: r²SCAN and HSE06 put it 86% and 82% of the way up their gaps, and differ by 4% of the gap. These results aren't independent: the hybrid starts from r²SCAN's structures and spins and tries no other charge, and r²SCAN takes HSE06's band edges. The defect wasn't calculated in DD-RSH-CAM.", "Across a series of dopants between the atoms in this crystal, r²SCAN, HSE06 and DD-RSH-CAM mostly agree on the trend of the levels that all three give as values. Among 9 dopants, 57 pairs of those levels have the same charges and lie at least 5% of the gap apart in some functional, and all three put 56 of these pairs in the same order. That leaves out any level that one of them doesn't settle, on which they may agree less. On whether a dopant can turn positive, negative, both or neither anywhere in the gap, they agree for 9 of the 9 whose stable charges all three give."]}, "run_times": {"this_property": ["Our DFT code, r²SCAN single point (14 atoms, 72 k-points): 5 s on 4 vCPUs (AMD EPYC).", "Our DFT code, HSE06 single point with band energies (14 atoms, 63 k-points, bands at 6 k-points): 34 s on 16 vCPUs (AMD EPYC).", "Our DFT code, r²SCAN single point with band energies (14 atoms, 160 k-points, bands at 4 k-points): 6 s on 4 vCPUs (AMD EPYC).", "Our DFT code, r²SCAN DFPT Γ-point phonons, permittivity and Born charges with their ground state (14 atoms, 72 k-points, further k-points of its own for the field's response): 18 s on 16 vCPUs (AMD EPYC).", "pydefect, finite-size charge corrections, 13 runs: 2 to 4 s each on 4 vCPUs, summing to 33 s.", "Its runs, timed or not, include those on the perfect crystal, and the semilocal search for the defect's structures."]}}